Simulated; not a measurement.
{"material": "amorphous Ge₉Se₅₄Te₃₇", "family": "selector and phase-change alloys", "design": {"base": "Se", "second": "Te", "second_percent": 37, "third": "Ge", "third_percent": 9, "fourth": null, "fourth_percent": 0}, "nominal_atomic_percent": {"Ge": 9.0, "Se": 54.0, "Te": 37.0}, "method": "One cell of this glass, which learned potentials quenched from the melt and DFT then relaxed. One cell's values scatter about the glass's. The melts were cooled under a load, which was chosen to bring six trial glasses near their measured densities. So fast a quench leaves more disorder than a real glass has, and the composition may really crystallise or unmix. The cells were relaxed in r²SCAN+rVV10 at one k-point, without spin, first by VASP and then more tightly by our DFT code, which moved this cell's atoms by up to 0.09 Å. The density, the neighbours, the spectrum and HSE06's levels are our DFT code's, of the cells as it left them. The moduli, the formation energy and any dielectric constant are VASP's, of the cells as VASP had left them. A cell counts as relaxed if no force is over 0.15 eV/Å. A learned potential proposes how the ions follow a strain or a field, and directions in which it slides are pinned. That can leave one cell's modulus a fifth too high. The moduli are Voigt's averages, an upper bound. Neighbours are counted within 0.4 Å of the sum of their covalent radii but not across four-membered rings, and their means are over the atoms. The mean bond length averages each kind of bond's median. The formation energy is from the elements' crystals and molecules, whose runs had their own cutoff and k-meshes, with no correction. The electrons' responses are plain r²SCAN's. The spectrum is our DFT code's, of independent electrons on a 2×2×2 mesh, with the empty bands raised by HSE06's shift. Tauc's line is fitted where α is 100,000 to 400,000 per cm. The index is at 1550 nm, from that spectrum alone. The index leaves out the defects' absorption, below the Tauc gap or under 0.25 eV in r²SCAN. From that cut up to the foot of the range of Tauc's fit, or to 0.2 eV above the cut if that is higher, ε₂ is capped by a curve of Tauc's form, (1 − cut/E)², which is scaled to meet the spectrum there, so that ε₂ falls to zero with no step. That shape is a choice. The cut, and the share of ε₂ that the cap keeps, are the whole glass's. A nearly gapless cell's index can be a fifth from the others'. In plain r²SCAN this cell's gap is 0.31 eV at Γ, but 0.03 eV on the spectrum's mesh, so a gap at Γ overstates its band gap.", "check_against_measurements": {"summary": "Against measurements on chalcogenide films and glasses, this method's mean error, and its root-mean-square error in a change, were: density 3% low and 4% (32 cases, and 1 with no value); Young's modulus 14% low and 20% (32 cases); index 7% high and 11% (18 cases); dielectric constant κ 4% high and 24% (8 cases, and 2 with no value); Tauc gap 22% low and 29% (27 cases). Over amorphous materials of all sorts, they were 1% high and 2% for 50 bond lengths, and 1% high and 13% for 53 coordination numbers. Between like materials the Tauc gap did no better than predicting no change. There were too few cases to judge dielectric constant κ. No formation energy or thermal conductivity was compared. The check didn't have the cap on the spectrum, or our DFT code's relaxation, spectra and levels, so the errors with those are untested.", "properties": {"density": {"bar": "met", "least_change_taken_as_resolved": "10%"}, "Young's modulus": {"bar": "missed, with an error in a change of 20%, against a bar of 13% and 44% for predicting no change", "least_change_taken_as_resolved": "22%"}, "refractive index": {"bar": "missed, with an error in a change of 11%, against a bar of 3.5% and 22% for predicting no change", "least_change_taken_as_resolved": "13%"}, "mean bond length": {"bar": "missed, with an error in a change of 2.7% among films, against a bar of 2% and 22% for predicting no change", "least_change_taken_as_resolved": "4%"}, "mean coordination number": {"bar": "missed, with an error in a change of 13% (15% among films), against a bar of 10% and 69% for predicting no change", "least_change_taken_as_resolved": "17%"}}, "failed": {"Tauc gap, between like materials": "an error in a change of 29%, against a bar of 9% and 24% for predicting no change"}}, "atoms_in_the_cell": {"Ge": 9, "Se": 54, "Te": 37}, "density_g_per_cm3": 4.806, "youngs_modulus_gpa": null, "mean_coordination": 2.3, "mean_bond_length_angstrom": 2.529, "formation_energy_ev_per_atom": 0.028, "refractive_index": 3.279, "tauc_gap_ev": 0.96, "bulk_modulus_gpa": null, "shear_modulus_gpa": null, "hse06_gap_between_levels_at_gamma_ev": 0.433, "failures": ["It gave no response to a field. As VASP had left it, its gap in r²SCAN is under 0.25 eV, which is too narrow for a finite field."], "structure_from_the_learned_potential": {"cubic_cell_side_angstrom": 14.823, "positions_angstrom": {"Ge": [[14.227, 9.096, 14.426], [1.199, 10.112, 8.386], [6.27, 11.147, 5.198], [10.875, 7.917, 12.97], [0.587, 10.059, 5.365], [9.566, 6.337, 8.053], [9.242, 10.461, 13.782], [3.293, 9.337, 11.082], [13.571, 10.498, 3.052]], "Se": [[6.567, 8.238, 1.554], [13.632, 13.794, 0.818], [14.637, 11.54, 7.104], [7.902, 0.4, 1.211], [13.701, 8.621, 4.548], [2.797, 9.613, 13.355], [6.972, 11.098, 13.737], [2.991, 7.511, 3.429], [12.099, 12.171, 3.865], [7.043, 14.519, 9.069], [0.402, 10.894, 13.226], [5.908, 5.384, 4.277], [2.098, 14.744, 2.764], [0.246, 2.318, 7.957], [8.292, 8.137, 8.956], [9.693, 8.452, 0.167], [9.405, 5.908, 5.748], [2.63, 11.294, 9.836], [4.66, 2.472, 2.996], [7.037, 8.847, 5.219], [0.718, 7.918, 1.157], [4.094, 12.395, 0.459], [0.138, 5.844, 6.812], [8.315, 4.494, 2.271], [1.015, 11.209, 3.305], [10.051, 9.736, 11.667], [2.367, 9.105, 6.55], [6.439, 14.584, 5.23], [12.522, 9.942, 1.029], [5.03, 5.362, 9.694], [13.209, 7.507, 12.995], [1.594, 3.269, 12.084], [7.931, 12.766, 4.635], [1.485, 14.218, 13.103], [4.45, 11.325, 3.629], [14.14, 3.751, 12.659], [10.37, 5.803, 12.086], [9.371, 10.878, 7.882], [9.955, 13.128, 7.4], [10.534, 4.149, 2.872], [2.234, 7.448, 10.018], [11.818, 6.648, 8.597], [1.507, 2.334, 5.994], [0.132, 8.494, 9.756], [13.544, 3.396, 4.197], [4.843, 5.609, 13.216], [4.981, 11.795, 7.13], [8.502, 4.461, 9.152], [10.311, 12.276, 0.068], [5.587, 8.943, 10.834], [13.667, 0.412, 13.788], [8.305, 2.043, 11.998], [12.959, 11.791, 12.745], [5.302, 0.203, 12.586]], "Te": [[4.798, 0.52, 10.101], [6.446, 12.049, 9.187], [10.611, 0.647, 2.012], [1.51, 0.927, 11.06], [10.077, 1.183, 4.638], [10.716, 1.289, 12.368], [6.187, 8.001, 7.46], [4.348, 9.219, 2.016], [2.42, 6.665, 14.345], [5.035, 3.877, 0.754], [7.151, 4.531, 6.384], [7.335, 1.751, 3.841], [11.05, 9.513, 6.524], [4.423, 3.968, 7.665], [12.518, 5.226, 6.415], [13.197, 11.575, 10.236], [3.572, 0.855, 6.406], [12.052, 2.945, 10.356], [4.889, 3.592, 11.625], [3.853, 6.288, 5.543], [13.054, 14.262, 9.689], [13.5, 0.856, 2.709], [2.355, 13.611, 5.018], [10.316, 14.05, 9.786], [0.691, 4.626, 8.973], [8.775, 14.047, 13.828], [4.395, 0.15, 1.669], [13.888, 2.697, 0.269], [10.226, 10.425, 4.081], [7.957, 5.709, 13.008], [3.824, 12.879, 12.864], [8.21, 3.362, 14.441], [2.276, 4.292, 1.037], [6.136, 8.697, 13.475], [10.031, 2.513, 8.524], [14.144, 5.253, 2.593], [11.621, 6.417, 2.212]]}}, "structure_relaxed_by_dft": {"cubic_cell_side_angstrom": 14.934, "positions_angstrom": {"Ge": [[14.167, 9.296, 14.702], [1.308, 10.101, 8.389], [6.418, 10.99, 5.2], [10.85, 8.297, 12.984], [0.635, 10.149, 5.399], [9.518, 6.164, 8.144], [9.195, 10.71, 14.13], [3.365, 9.18, 11.104], [13.631, 10.481, 3.129]], "Se": [[6.639, 8.104, 1.702], [13.575, 14.304, 0.81], [14.902, 11.642, 7.164], [8.324, 0.71, 1.383], [13.812, 8.7, 4.728], [2.381, 9.236, 13.207], [6.908, 11.31, 14.211], [2.996, 7.374, 3.415], [12.242, 12.238, 3.944], [7.121, 14.614, 8.908], [0.056, 11.484, 14.187], [5.618, 4.952, 4.43], [2.149, 14.739, 2.466], [0.296, 2.366, 7.663], [8.308, 8.048, 8.977], [9.668, 8.544, 0.116], [9.318, 5.659, 5.862], [2.784, 11.175, 9.865], [4.875, 2.042, 2.813], [7.215, 8.73, 5.257], [0.707, 8.008, 1.046], [3.722, 12.324, 0.013], [14.859, 6.001, 6.745], [8.445, 4.589, 2.353], [0.989, 11.194, 3.266], [9.957, 10.243, 11.919], [2.434, 9.12, 6.504], [6.431, 14.387, 5.022], [12.373, 9.636, 1.31], [5.004, 5.457, 9.844], [13.233, 8.106, 12.878], [1.749, 3.544, 12.15], [8.112, 12.601, 4.625], [1.615, 14.64, 13.075], [4.593, 11.17, 3.625], [14.393, 4.122, 12.741], [10.341, 6.221, 11.975], [9.365, 10.868, 7.98], [9.933, 13.147, 7.493], [10.685, 4.18, 2.897], [2.435, 7.329, 9.841], [11.778, 6.53, 8.645], [1.823, 2.531, 5.869], [0.303, 8.388, 9.68], [13.614, 3.646, 4.138], [4.856, 5.79, 13.393], [5.06, 11.728, 7.042], [8.423, 4.385, 9.329], [10.382, 12.375, 0.421], [5.72, 9.179, 11.119], [13.909, 0.789, 13.904], [8.422, 1.996, 12.328], [13.002, 12.016, 13.075], [5.619, 0.124, 12.544]], "Te": [[5.087, 0.714, 10.114], [6.437, 12.178, 9.118], [10.961, 0.827, 2.249], [1.462, 1.256, 11.061], [10.255, 1.204, 4.906], [10.886, 1.481, 12.657], [6.276, 7.867, 7.452], [4.445, 9.1, 2.064], [2.388, 6.68, 14.217], [4.861, 3.539, 0.674], [6.98, 4.32, 6.511], [7.498, 1.574, 4.067], [11.178, 9.597, 6.706], [4.163, 4.048, 7.89], [12.457, 5.254, 6.406], [13.55, 11.49, 10.633], [3.594, 0.742, 6.257], [12.023, 2.99, 10.439], [4.944, 3.781, 11.806], [3.743, 6.267, 5.621], [13.312, 14.059, 9.779], [13.833, 1.251, 2.76], [2.222, 13.749, 4.824], [10.569, 14.098, 9.75], [0.655, 4.628, 8.768], [9.112, 14.297, 14.193], [4.448, 14.635, 1.445], [14.119, 3.116, 0.202], [10.383, 10.493, 4.235], [8.063, 5.884, 13.118], [3.787, 13.192, 12.63], [8.391, 3.6, 14.636], [2.214, 4.24, 1.087], [6.128, 8.936, 13.706], [9.939, 2.362, 8.809], [14.306, 5.553, 2.565], [11.697, 6.385, 1.969]]}}, "structure_as_vasp_had_left_it": {"cubic_cell_side_angstrom": 14.937, "positions_angstrom": {"Ge": [[14.189, 9.285, 14.683], [1.3, 10.142, 8.385], [6.418, 11.002, 5.191], [10.871, 8.251, 12.983], [0.649, 10.17, 5.387], [9.548, 6.202, 8.144], [9.224, 10.694, 14.079], [3.341, 9.196, 11.106], [13.649, 10.49, 3.113]], "Se": [[6.661, 8.123, 1.679], [13.586, 14.269, 0.871], [14.928, 11.693, 7.134], [8.34, 0.689, 1.421], [13.827, 8.716, 4.725], [2.426, 9.244, 13.243], [6.935, 11.302, 14.127], [3.012, 7.389, 3.401], [12.259, 12.254, 3.921], [7.083, 14.635, 8.895], [0.076, 11.471, 14.135], [5.638, 4.962, 4.43], [2.174, 14.758, 2.462], [0.275, 2.337, 7.693], [8.322, 8.086, 8.965], [9.678, 8.541, 0.103], [9.36, 5.691, 5.863], [2.778, 11.203, 9.874], [4.895, 2.067, 2.812], [7.224, 8.743, 5.243], [0.724, 8.002, 1.046], [3.771, 12.324, 0.047], [14.907, 5.985, 6.796], [8.435, 4.583, 2.372], [1.01, 11.2, 3.245], [10.009, 10.192, 11.881], [2.433, 9.132, 6.515], [6.443, 14.409, 5.048], [12.395, 9.636, 1.292], [4.946, 5.461, 9.856], [13.253, 8.035, 12.9], [1.72, 3.496, 12.169], [8.105, 12.619, 4.605], [1.594, 14.606, 13.115], [4.582, 11.173, 3.624], [14.371, 4.073, 12.76], [10.342, 6.167, 11.995], [9.36, 10.902, 7.958], [9.906, 13.188, 7.466], [10.675, 4.173, 2.917], [2.362, 7.358, 9.853], [11.802, 6.576, 8.674], [1.767, 2.503, 5.875], [0.252, 8.457, 9.683], [13.592, 3.644, 4.168], [4.856, 5.776, 13.38], [5.06, 11.728, 7.044], [8.419, 4.432, 9.319], [10.397, 12.357, 0.387], [5.704, 9.147, 11.071], [13.886, 0.743, 13.952], [8.394, 1.988, 12.341], [13.019, 12.014, 13.039], [5.597, 0.119, 12.542]], "Te": [[5.034, 0.695, 10.112], [6.438, 12.189, 9.119], [10.976, 0.793, 2.308], [1.435, 1.203, 11.089], [10.264, 1.247, 4.956], [10.858, 1.459, 12.674], [6.286, 7.881, 7.443], [4.467, 9.11, 2.043], [2.373, 6.661, 14.216], [4.879, 3.546, 0.648], [7.008, 4.359, 6.529], [7.498, 1.596, 4.081], [11.191, 9.637, 6.697], [4.187, 4.054, 7.871], [12.494, 5.272, 6.444], [13.549, 11.558, 10.573], [3.58, 0.753, 6.263], [12.002, 2.977, 10.446], [4.929, 3.753, 11.802], [3.758, 6.282, 5.605], [13.272, 14.145, 9.777], [13.85, 1.232, 2.803], [2.234, 13.75, 4.814], [10.521, 14.125, 9.737], [0.682, 4.591, 8.812], [9.093, 14.287, 14.209], [4.48, 14.65, 1.452], [14.118, 3.08, 0.234], [10.396, 10.508, 4.212], [8.057, 5.864, 13.143], [3.78, 13.173, 12.656], [8.371, 3.572, 14.669], [2.22, 4.249, 1.079], [6.156, 8.92, 13.642], [9.896, 2.354, 8.83], [14.294, 5.536, 2.582], [11.685, 6.375, 1.975]]}}, "notes_on_the_results": {"why_null": "Values of youngs_modulus_gpa, bulk_modulus_gpa and shear_modulus_gpa that aren't known to be sound are left out."}, "run_times": ["melt and quench on a learned NEP in LAMMPS, and an anneal on PET-MAD-S 1.6, 6 runs (100 atoms): 1,211 to 1,573 s each on 4 vCPUs (AMD EPYC).", "r²SCAN+rVV10 relaxation in our DFT code, 6 runs (100 atoms): 98 to 209 s each on 8 vCPUs (AMD EPYC).", "r²SCAN optical spectrum and HSE06 levels in our DFT code, 6 runs (100 atoms): 129 to 276 s each on 16 vCPUs (AMD EPYC, Intel Xeon)."]}